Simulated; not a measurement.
{"formula": "AgIr2S4", "space_group": "Fd-3m", "property": "electric field gradients and quadrupole couplings", "method": {"name": "r²SCAN", "program": "dft", "known_error": "These runs use's own PAW data, which differ from the ground state's."}, "notes": ["The gradients are for atoms at rest. Vzz is the tensor's principal value of largest size. A coupling is the size of eQVzz/h, for the isotope's tabulated quadrupole moment Q (Stone, IAEA, INDC(NDS)-0833, 2021).", "Spin–orbit coupling is left out, which can move the gradients at and beside Ir. In our tests it moved some heavy elements' by next to nothing, and Bi's in Bi₂Se₃ by over half."], "caution": "Some of these results are doubtful; see the notes after them.", "structure": {"origin_choice": 2, "cell": {"a": 10.127}, "sites": [["Ag", "8a", 0.125, 0.125, 0.125], ["Ir", "16d", 0.5, 0.5, 0.5], ["S", "32e", 0.2664, 0.2664, 0.2664]], "relaxed_in": "r²SCAN", "starting_structure": "a calculated one, made by putting other elements into a structure from the Materials Project or the Crystallography Open Database and relaxing it with the learned potential PET-OMat"}, "values": {"sites": {"Ag": {"Vzz_1e21_V_per_m2": 0.0}, "Ir": {"Vzz_1e21_V_per_m2": -12.0, "asymmetry": 0.0, "Vzz_axis": "along ⟨111⟩", "isotope": "191Ir", "quadrupole_coupling_size_MHz": 237, "highest_NQR_line_MHz": 119}, "S": {"Vzz_1e21_V_per_m2": -2.68, "asymmetry": 0.0, "isotope": "33S", "quadrupole_coupling_size_MHz": 4.5, "highest_NQR_line_MHz": 2.25}}}, "ground_state": {"method": "r²SCAN", "program": "dft", "energy_above_hull_meV_per_atom": 20, "magnetic_order": "none"}, "notes_on_the_results": {"notes": ["Among the atoms of Ir, Vzz lies along 4 different directions.", "By Löwdin's projections in the DFT code, Ir's d orbitals hold 7.79 electrons, and dxy + dx²−y² − (dxz + dyz)/2 − dz² is −0.01, with z along the axis of Vzz. These counts move charge from anions to cations, so they compare only between sites with like neighbours, and to about 0.03 electron. A positive imbalance makes Vzz more positive, but uneven p orbitals, which aren't counted, often outweigh it.", "The gradient at Ir is less sure than the known error says.", "At S, a coarser mesh of k-points may change the gradient by up to a quarter, or by 0.04 × 10²¹ V/m² where it is small."]}, "run_times": {"this_property": ["r²SCAN single point with electric field gradients (14 atoms, 9×9×9 k-mesh): 28 s on 4 vCPUs (Intel Xeon).", "r²SCAN single point with electric field gradients on a coarser k-mesh as a check (14 atoms, 7×7×7 k-mesh): 19 s on 4 vCPUs (Intel Xeon).", "r²SCAN single point (14 atoms, 7×7×7 k-mesh): 14 s on 4 vCPUs (AMD EPYC).", "Together these used 4.1 vCPU-minutes."]}}